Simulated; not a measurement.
{"formula": "CeAuBi2", "space_group": "P4/nmm", "property": "magnetic moments under pressure", "method": {"name": "r²SCAN+rVV10, from cells of slightly less and more volume with the shape and atoms relaxed, at 0 K", "program": "dft", "known_error": "In our tests of r²SCAN on three strongly magnetic metals, the net moment's fall with pressure was within 12% of the measured one in two of them, but three times too small in YFe₂, and in 29 crystals whose d ln m/d ln V was 1 or more, another meta-GGA found no magnetic order in half, and typically differed by a factor of two in the rest."}, "notes": ["The values leave out spin–orbit coupling.", "The remaining notes are on the crystal's structure and ground state.", "r²SCAN leaves the 4f electron of trivalent Ce at the Fermi level, which can make an insulator a metal. A partly filled 4f shell has several states in r²SCAN, and a calculation can end in one that is up to 0.1 eV per atom above the lowest.", "r²SCAN+rVV10 can give a metal moments that are too large, or that the real one lacks, and can choose the wrong order."], "caution": "Some of these results are doubtful; see the notes after them.", "values": {"log_moment_slope_with_log_volume": null, "hydrostatic_bulk_modulus_GPa": null}, "structure": {"origin_choice": 2, "cell": {"a": 4.64, "c": 9.988}, "sites": [["Ce", "2c", 0.25, 0.25, 0.2358], ["Au", "2a", 0.75, 0.25, 0], ["Bi", "2b", 0.75, 0.25, 0.5], ["Bi", "2c", 0.25, 0.25, 0.8143]], "relaxed_in": "r²SCAN+rVV10", "starting_structure": "a calculated one from the Materials Project"}, "ground_state": {"method": "r²SCAN+rVV10", "program": "dft", "energy_above_hull_meV_per_atom": 30, "magnetic_order": "antiferromagnetic"}, "notes_on_the_results": {"notes": ["Under pressure the cell's shape doesn't follow smoothly, so the numbers that follow may be far off, and don't count as results. With 2% less and more volume (steps of 0.02 in ln V), and the shape and atoms relaxed, in the same magnetic order, the pressure changes by +1.41 and −1.28 GPa, which is a bulk modulus of 67.2 GPa. Each 1% of volume changes a by 0.29% and c by 0.42%. The integral of the spin density's size, which is 0.28 μB per atom, changes by −1.49% when squeezed and by +1.43% when stretched, so d ln m/d ln V is 0.73.", "The remaining notes are on the crystal's structure and ground state.", "In its magnetic order, a distortion shifts atoms by up to 0.02 Å, which is averaged out in the structure that is given."]}, "run_times": {"this_property": ["r²SCAN+rVV10 relaxation in a fixed cell, 9 runs (16 atoms, 216 k-points, spin-polarised): from 4.5 min (1 step) to 14 min (5 steps) on 16 vCPUs (AMD EPYC), summing to 65 min."]}}